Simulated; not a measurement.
{"formula": "Sr3CaNi2W2O12", "space_group": "P1", "property": "orbital make-up of the electronic states", "method": {"name": "r²SCAN+U (U = 2.4 eV on Ni and 3 eV on W), with Löwdin's projections of the states", "program": "our DFT code", "known_error": "In our tests on eleven compounds of Cr to Ni, VASP's U, which acts on other orbitals than our DFT code's, gave the d states 1 to 9 points more of the valence edge, in one made the lowest empty state another band's, and moved the d states' centre up by up to 0.4 eV and the anion's p down by up to 0.6 in the five where those were compared, while another choice of orbitals often changes a share by 10 to 60% of itself."}, "notes": ["Our DFT code projects the states on free atoms' orbitals, made orthogonal by Löwdin's method, and our own script averages over energy, so counts and shares are approximate.", "A shell's centre is the mean energy of the middle 80% of its filled states, over all its element's atoms, and its marks are the means around their 10% and 90% points. Its count includes its share of the bonds, so a formally empty shell has one too.", "What a shell has below the lowest energy that is counted, as in the 2s bands of N, O and F, is left out, so its count can be short.", "Energies are from the valence-band top, and states are counted down to −12 eV. A shell may have gaps between its marks, so its centre is a mean and needn't be a level. Weight in a distant band can pull a mark far out, and the centre too.", "The U lowers the filled states of the shell that it acts on and raises the empty ones, so these figures depend on its size.", "The shares of the highest filled and the lowest empty state are means over any states that are degenerate with them. Those within 0.3 eV can differ, since a flatter band nearby can outweigh that state.", "The rest of the states lies in shells that aren't named, such as most elements' outer s, or in no orbital, as between the atoms. Most metals' empty p shells aren't projected on, so their neighbours' counts and shares take in part of that weight.", "The empty d shells of Sr and Ca are projected on for the shares, and not for the counts.", "The d shells of Sr and Ca are wide enough to take in part of the neighbours' states, so their weight in the filled states can be too high.", "These states are calculated without spin–orbit coupling, which would split W 5d.", "The remaining notes are on the crystal's structure and ground state.", "In our tests on oxides of divalent Mn or Ni, the gap in r²SCAN with a U was mostly too narrow, by up to 1.8 eV.", "r²SCAN+U can choose the wrong magnetic order, or give one to a crystal that really has none."], "structure": {"cell": {"a": 5.553, "b": 5.56, "c": 7.855, "alpha": 90.08, "beta": 90.03, "gamma": 90}, "sites": [["Sr", "1a", 0, 0, 0], ["Sr", "1a", 0.009, 0.0439, 0.5013], ["Sr", "1a", 0.5072, 0.5047, 0.0009], ["Ca", "1a", 0.5015, 0.5581, 0.4992], ["Ni", "1a", 0.0055, 0.5227, 0.7491], ["Ni", "1a", 0.5053, 0.0252, 0.2519], ["W", "1a", 0.0039, 0.523, 0.2538], ["W", "1a", 0.5072, 0.0241, 0.748], ["O", "1a", 0.0574, 0.5174, 0.0118], ["O", "1a", 0.2194, 0.7913, 0.2767], ["O", "1a", 0.2373, 0.81, 0.7276], ["O", "1a", 0.2786, 0.3185, 0.2933], ["O", "1a", 0.3039, 0.2991, 0.7086], ["O", "1a", 0.4516, 0.0422, 0.9896], ["O", "1a", 0.5579, 0.9927, 0.5085], ["O", "1a", 0.7178, 0.7543, 0.7816], ["O", "1a", 0.7388, 0.7382, 0.2201], ["O", "1a", 0.7782, 0.233, 0.7716], ["O", "1a", 0.7967, 0.2511, 0.2277], ["O", "1a", 0.9328, 0.5263, 0.4924]], "relaxed_in": "r²SCAN+U (U = 2.4 eV on Ni and 3 eV on W)", "starting_structure": "a calculated one from the Materials Project"}, "values": {"filled_shells": {"Ni 3d": {"electrons_per_atom": 8.2, "centre_eV": -2.36, "lower_mark_eV": -4.9, "upper_mark_eV": -0.4}, "W 5d": {"electrons_per_atom": 3.0, "centre_eV": -4.34, "lower_mark_eV": -5.5, "upper_mark_eV": -2.7}, "O 2p": {"electrons_per_atom": 5.1, "centre_eV": -2.35, "lower_mark_eV": -4.9, "upper_mark_eV": -0.5}}, "shares_within_0.3_eV_of_the_valence_band_top_percent": {"O 2p": 71, "Ni 3d": 24, "Sr 4d": 1, "W 5d": 1, "the rest": 3}, "shares_within_0.3_eV_of_the_conduction_band_bottom_percent": {"W 5d": 59, "O 2p": 23, "Ni 3d": 7, "Sr 4d": 4, "Ca 3d": 2, "the rest": 5}, "shares_of_the_highest_filled_state_percent": {"O 2p": 68, "Ni 3d": 28, "Sr 4d": 1, "the rest": 2}, "shares_of_the_lowest_empty_state_percent": {"W 5d": 61, "O 2p": 17, "Ni 3d": 9, "Sr 4d": 6, "Ca 3d": 3, "the rest": 3}}, "ground_state": {"method": "r²SCAN+U", "program": "our DFT code", "energy_above_hull_meV_per_atom": 10, "magnetic_order": "antiferromagnetic"}, "run_times": {"this_property": ["Our DFT code, r²SCAN+U single point with density of states, 2 runs (40 atoms, 45 k-points, 360-point k-mesh for the density of states, spin-polarised): 14 to 15 min each on 16 vCPUs (AMD EPYC).", "Of these, the runs added for the analysis of the shells (methods run: r²SCAN+U) used 4.0 vCPU-hours.", "Of these, the runs added for the analysis of the band edges (methods run: r²SCAN+U) used 3.6 vCPU-hours.", "A calculation may also rest on runs that weren't added for it."]}}